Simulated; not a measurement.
{"formula": "Mn(NO3)2", "space_group": "Pa-3", "property": "magnetic ground state among collinear orders", "method": {"name": "r²SCAN+U (U = 1.7 eV on Mn)", "program": "dft", "known_error": "On oxides and halides with a U in our tests, it told rightly whether a magnet has a net moment or is an antiferromagnet in 158 of 184, missed measured ordered moments by 0.3 μB on average, and gave an order to 10 of 11 that really have none. Its competing phases and elements may have used one too. Put on one zero, their energies agreed within 0.13 meV per atom in nine of ten, but about one magnetic run in fifty ended in another state."}, "notes": ["The moments are spins alone, and a site's is that within a sphere whose radius is about 0.4 of its atom's shortest bond.", "In our tests on oxides of divalent Mn or Ni, the gap in r²SCAN with a U was mostly too narrow, by up to 1.8 eV."], "caution": "Some of these results are doubtful; see the notes after them.", "structure": {"cell": {"a": 7.664}, "sites": [["Mn", "4a", 0, 0, 0], ["N", "8c", 0.3268, 0.3268, 0.3268], ["O", "24d", 0.0534, 0.7168, 0.3172]], "relaxed_in": "r²SCAN+U (U = 1.7 eV on Mn)", "starting_structure": "a measured one from the Crystallography Open Database"}, "values": {"magnetic_order": "antiferromagnetic", "kind_of_order_is_decided_in_this_method": true, "net_moment_μB_per_formula_unit": 0.0, "site_moments_μB": {"Mn": [4.33, -4.33]}, "list_of_orders": [{"order": "the ground state's order (spins opposed in 2/3 of the Mn–Mn pairs at 5.42 Å)", "energy_meV_per_magnetic_atom": -0.6}, {"order": "spins opposed in half of the Mn–Mn pairs at 5.42 Å", "energy_meV_per_magnetic_atom": -0.5}, {"order": "spins opposed in 1/3 of the Mn–Mn pairs at 5.42 Å", "energy_meV_per_magnetic_atom": -0.3}, {"order": "parallel spins", "energy_meV_per_magnetic_atom": 0}]}, "ground_state": {"method": "r²SCAN+U", "program": "dft", "energy_above_hull_meV_per_atom": 0}, "notes_on_the_results": {"notes": ["By their coarse meshes of k-points, the list's energies can be several meV off.", "The lowest orders that were compared lie within 1 meV per magnetic atom of each other, so in this method the crystal would order only below about 10 K, if at all, unless other pairs of spins couple more strongly.", "Its volume ends 6% larger than in the measured structure from which it began, which is beyond the usual error.", "Spins are opposed in 2/3 of the Mn–Mn pairs at 5.42 Å and in none at 7.66 Å. The spins form alternating (100) layers, 3.8 Å apart.", "This is the lowest state found from four collinear starts. The list's distances and energies, per Mn, are from rougher runs with fewer k-points, on the structure relaxed from parallel spins. With the full k-points, and relaxed only where that promised a gain, this state lies 0.6 meV per Mn below parallel spins. Relaxing this order promised next to no gain, so its structure is the one to which the parallel start relaxed."]}}